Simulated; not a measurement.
{"formula": "C16H17N", "space_group": "P2_1", "property": "spin–orbit splittings at the band edges", "method": {"name": "r²SCAN with spin–orbit coupling", "program": "dft", "known_error": "In our tests on 11 semiconductors with no atom heavier than tellurium, r²SCAN's split-off energies were typically 5% under the measured ones (in Carrier and Wei, arXiv:cond-mat/0403409), while its gaps are usually too narrow, and its spin splittings have had only one test against measurement (Sakano et al., arXiv:1205.3005)."}, "notes": ["The bands, and so the gap, were made self-consistent with spin–orbit coupling, with no atom moved.", "Coordinates of k are in the reciprocal axes of the conventional cell.", "The remaining notes are on the crystal's structure and ground state.", "In a crystal of molecules, the gap in r²SCAN+rVV10 was typically 35 to 45% narrower than by G₀W₀ in our tests."], "values": {"r²SCAN_gap_without_the_coupling_eV": 4.14, "r²SCAN_gap_with_the_coupling_eV": 4.14, "valence_top_at": "zone-boundary point k = (0.5, 0, 0)", "conduction_bottom_at": "zone-boundary point k = (0.5, 0, 0)", "valence_spin_splitting_meV": 0, "valence_spin_splitting_coefficient_α_eV_Å": "under 0.05", "conduction_spin_splitting_meV": 0, "conduction_spin_splitting_coefficient_α_eV_Å": "under 0.05"}, "structure": {"cell": {"a": 7.633, "b": 8.63, "c": 9.474, "beta": 98.39}, "sites": [["C", "2a", 0.004, 0, 0.3395], ["C", "2a", 0.034, 0.8185, 0.6941], ["C", "2a", 0.1172, 0.2577, 0.3863], ["C", "2a", 0.1389, 0.0978, 0.4027], ["C", "2a", 0.1463, 0.5609, 0.7421], ["C", "2a", 0.1656, 0.7202, 0.76], ["C", "2a", 0.1899, 0.1858, 0.9157], ["C", "2a", 0.2451, 0.1041, 0.0407], ["C", "2a", 0.2832, 0.1734, 0.8003], ["C", "2a", 0.2814, 0.6374, 0.2854], ["C", "2a", 0.3065, 0.03, 0.4749], ["C", "2a", 0.3953, 0.0108, 0.0497], ["C", "2a", 0.4334, 0.0802, 0.8088], ["C", "2a", 0.4643, 0.5626, 0.3154], ["C", "2a", 0.4781, 0.0652, 0.4231], ["C", "2a", 0.489, 0.9995, 0.9351], ["H", "2a", 0.0193, 0.8756, 0.3529], ["H", "2a", 0.0495, 0.9428, 0.706], ["H", "2a", 0.0733, 0.259, 0.9079], ["H", "2a", 0.1714, 0.1127, 0.1297], ["H", "2a", 0.2207, 0.3336, 0.4371], ["H", "2a", 0.2103, 0.622, 0.3767], ["H", "2a", 0.2032, 0.5853, 0.1918], ["H", "2a", 0.2486, 0.484, 0.793], ["H", "2a", 0.2389, 0.2345, 0.7016], ["H", "2a", 0.282, 0.7675, 0.825], ["H", "2a", 0.2964, 0.9134, 0.517], ["H", "2a", 0.2942, 0.7613, 0.2661], ["H", "2a", 0.3957, 0.4244, 0.0573], ["H", "2a", 0.4386, 0.9447, 0.1459], ["H", "2a", 0.4253, 0.472, 0.5714], ["H", "2a", 0.4462, 0.4372, 0.3319], ["H", "2a", 0.4784, 0.1463, 0.3355], ["N", "2a", 0.4383, 0.1315, 0.5555]], "relaxed_in": "r²SCAN+rVV10", "starting_structure": "a measured one from the Crystallography Open Database"}, "ground_state": {"method": "r²SCAN+rVV10", "program": "dft", "energy_above_hull_meV_per_atom": 169, "magnetic_order": "none"}, "notes_on_the_results": {"notes": ["Without the coupling, neither edge is a threefold level that lies clear of the other bands, so no split-off energy is given.", "Spins at the valence edge: the band's two branches lie within 1 meV of each other. Near the zone-boundary point k = (0.5, 0, 0) they have no splitting that is linear in k, or one with a coefficient under 0.05 eV Å.", "Spins at the conduction edge: the band's two branches lie within 1 meV of each other. Near the zone-boundary point k = (0.5, 0, 0) they have no splitting that is linear in k, or one with a coefficient under 0.05 eV Å.", "The remaining notes are on the crystal's structure and ground state.", "Its volume ends 6% smaller than in the measured structure from which it began. The calculation leaves out thermal and zero-point expansion."]}, "run_times": {"this_property": ["r²SCAN single point, 2 runs (68 atoms): 12 s (3×3×3 k-mesh) and 18 s (60 k-points) on 16 vCPUs (AMD EPYC).", "r²SCAN single point with band energies, 3 runs (68 atoms, 3×3×3 k-mesh): from 13 s (bands at 10 k-points) to 71 s (bands at 70 k-points) on 16 vCPUs, summing to 1.9 min.", "r²SCAN+SOC single point with band energies (68 atoms, 3×3×3 k-mesh, with a search for the band edges over many further k-points): 2.2 min on 16 vCPUs (AMD EPYC).", "Together these used 75 vCPU-minutes."]}}